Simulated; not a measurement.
{"formula": "V7Ge", "space_group": "I4/mmm", "property": "surface energy and work function", "of": {"face": "(1 0 1)", "terminations": ["Ge, with V at 0.52 Å beneath it as cut", "V, with V at 0.48 Å, V at 0.98 Å, V at 1.49 Å, V at 2.00 Å, V at 2.49 Å and V at 2.98 Å beneath it as cut"]}, "method": {"name": "r²SCAN on a slab", "program": "dft", "known_error": "In our r²SCAN tests on four faces of Fe and Ni, work functions were 0.25 to 1.0 eV too low, and Fe's mean surface energy matched measurement; other magnets' are untested."}, "notes": ["The slab was started in the crystal's magnetic order, and no other was tried at the face.", "The surface stress is rough: in our test on one face of a metal, it went from 0.8 to 1.9 N/m with the mesh and the thickness.", "The moments are sizes, for each element's outermost atoms, however deep those lie. Each is within a sphere whose radius is about 0.4 of its atom's shortest bond, so a change in that bond at the face changes the value by that alone.", "The cut breaks 48.4 V–V (2.55 to 3.14 Å) and 26.1 V–Ge (2.63 to 3.02 Å) bonds per nm², for the two new faces together.", "The slab's two sides differ, so its energy and stress are their means, and any pair of numbers is in the order of the terminations.", "The slab is bare and stoichiometric. A learned potential (PET-OMat) chose its cut and starting positions, from which r²SCAN relaxed it, with its middle held. A reconstruction may have been missed, and no other thickness was tried."], "caution": "The crystal's structure or ground state is in some doubt; see the notes after the results.", "values": {"mean_surface_energy_J_per_m2": 2.48, "work_function_eV": [4.7, 3.83], "mean_tensile_surface_stress_averaged_over_directions_N_per_m": 1.5, "outer_atoms_move_out_from_slab_middle_A": [{"Ge": -0.21}, {"V": -0.15}], "moment_within_spheres_of_topmost_atoms_μB": [{"V": 1.12}, {"V": 1.98}], "their_moment_within_spheres_in_the_crystal_μB": [{"V": 0.63}, {"V": 0.63}]}, "structure": {"cell": {"a": 4.239, "c": 12.024}, "sites": [["V", "2a", 0, 0, 0], ["V", "4e", 0, 0, 0.2492], ["V", "8g", 0, 0.5, 0.1307], ["Ge", "2b", 0, 0, 0.5]], "relaxed_in": "r²SCAN", "starting_structure": "a calculated one from the Alexandria database", "slab": {"atoms": 32, "thickness_A": 16.1, "surface_cell": {"a": 4.22, "b": 6.71, "gamma": 108.3}}}, "ground_state": {"method": "r²SCAN", "program": "dft", "energy_above_hull_meV_per_atom": 55, "magnetic_order": "antiferromagnetic"}, "notes_on_the_results": {"notes": ["Another cut of this face gives 2.47 J/m².", "The remaining notes are on the crystal's structure and ground state.", "The crystal lies 55 meV per atom above another structure of this formula, one built by analogy with a form of V₆CrGe, in space group Pm-3.", "Only some starts reach its moments, and DFT often gives such a metal moments that the real one lacks, so this one's may not be real.", "In its magnetic order, a distortion strains the crystal by up to 0.6% and shifts atoms by up to 0.02 Å, which is averaged out in the structure that is given."]}, "run_times": {"this_property": ["The learned potential PET-OMat, first guess at the structure, which DFT may not use (16 atoms): 8 s on 4 vCPUs (AMD EPYC).", "The learned potential PET-OMat, screening and relaxations of candidate slabs, 3 runs (at most 96 atoms): from 47 s (1 face) to 3.0 min (11 faces) on 16 vCPUs, summing to 4.8 min.", "r²SCAN relaxation in a fixed cell, 4 runs (spin-polarised, cell with vacuum): from 2.3 min (32 atoms, 45 k-points, 5 steps) to 40 min (64 atoms, 30 k-points, 8 steps) on 16 vCPUs, summing to 64 min.", "r²SCAN single point, 8 runs (spin-polarised): from 72 s (16 atoms, 1,521 k-points) to 29 min (64 atoms, 45 k-points, cell with vacuum) on 16 vCPUs, summing to 71 min.", "Together these used 37 vCPU-hours.", "These runs were for 4 cuts of its faces together."]}}